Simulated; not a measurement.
{"property": "adsorption energy beyond DFT", "adsorbate": "H2O", "adsorbate_name": "water", "adsorbate_formula": "H2O", "surface": "bare NiSi(010), in the setting Pnma, whose b is the shortest axis", "series": ["Adsorption of the hydrides of C, N, O and F on bare NiSi(010), in the setting Pnma, whose b is the shortest axis, changing the element", "Adsorption of the hydrides of group 16 on bare NiSi(010), in the setting Pnma, whose b is the shortest axis, changing the element", "Adsorption of water and the alcohols, ROH, on bare NiSi(010), in the setting Pnma, whose b is the shortest axis, changing the group R", "Adsorption of OHx on bare NiSi(010), in the setting Pnma, whose b is the shortest axis, changing the number of H", "Adsorption of oxidants on bare NiSi(010), in the setting Pnma, whose b is the shortest axis, changing the oxidant", "Adsorption of H2O on bare silicides and aluminides, changing the compound"], "definition": "The energy of the slab with one adsorbate, less those of the relaxed clean slab and the free adsorbate, so that a negative one means binding. It has no zero-point, thermal or spin–orbit term.", "slab": "The slab was cut from the bulk crystal, with 5 atomic layers. The lowest 2 are held at the bulk's places. Its cell has 40 Ni and 40 Si, and one adsorbate on one side, which is 0.89 per nm².", "structures": "A value beyond DFT is from single points on r²SCAN+rVV10's lattice and structures, and not at its own minimum. The structure with the adsorbate is the lowest found in which it stays whole, from poses that learned potentials proposed. Its O is bonded to 1 Si of the surface.", "methods": {"RPA": "Exact exchange and the RPA's correlation on PBEsol's orbitals, with PAW, cutoffs of 570 eV for the orbitals and 200 eV for the response, and the DFT code's own corrections for that cutoff and for the mesh. It takes the whole slab, without spin, in a cell 22 Å high, with a shifted 2×2 mesh, and the free adsorbate in a box. The slab has Fermi–Dirac smearing of 0.1 eV.", "the functionals": "Plane-wave PAW DFT, with a dipole correction and Gaussian smearing of 0.2 eV, extrapolated to none. r²SCAN+rVV10 relaxed the slabs at a cutoff of 570 eV with a shifted 2×2 mesh, and their energies are single points with a shifted 3×3 mesh. rev-vdW-DF2, vdW-DF2 and RPBE each relaxed the lowest structure and its references again, with no search of its own (so a looser form may be lower in it) and with the slab scaled to its own lattice, at 510 eV (570 for vdW-DF2). The free adsorbate is in a box, at Γ with 0.01 eV of smearing. The DFT code's cutoffs are the middle of a smooth edge, and its single points have its search for lower electronic states. The slab's runs have no spin."}, "known_errors": {"beyond DFT": "This sort of face and adsorbate is unchecked against measurements. In tests of convergence alone, a finer mesh or a higher response cutoff moved the RPA by 0.01 eV (1%) on average.", "the functionals": "This sort of face wasn't checked against measurements. On others r²SCAN+rVV10 mostly bound small adsorbates too strongly, with mean errors of 23% for atoms, radicals and CO on bare metals, 31% for other molecules there and 41% on bare conducting compounds. Against the RPA on its own structures, on Cu, Ru, Mo and TiN, r²SCAN+rVV10 bound molecules more strongly by 0.42 eV on average (44%, in 38 cases), and atoms and radicals by 0.45 eV (12%, in 17). rev-vdW-DF2 did so by 21% and 13%. In 70 random cases, two searches that were at least as thorough as this one differed by over 0.05 eV in five (by up to 1.2 eV, or about 50%), and in a sixth only one of them found a minimum with the molecule whole. So a lower structure is missed in a few per cent or more. In 25 cases, 1.3 to 2 times the area moved the energy by 0.02 eV on average (1%), and 0.19 at most. On ten metallic faces two more held layers moved CO's and O's energies by 0.06 eV on average (2%), and by 0.13 at most."}, "notes": ["This five-layer slab takes a (1×2) distortion of up to 0.5 Å, which is calculated and not a measured one, and an adsorbate can change it.", "The energies here count from a higher, metastable form."], "adsorption_energy_eV": {"RPA": -0.51, "r²SCAN+rVV10": -0.81, "rev-vdW-DF2": -0.61, "vdW-DF2": -0.28, "RPBE": -0.27}, "agreement": "All the methods agree on the sign.", "structure": {"about": "In Å, from the slab's nearest atom, with z along the outward normal.", "cell_ang": [[10.179, 0.0, 0.0], [0.0, 11.095, 0.0], [0.0, 0.0, 24.0]], "adsorbate": ["O 0.55 -0.73 1.66", "H 1.15 -1.52 1.49", "H 1.08 -0.07 2.15"], "nearest_atoms_of_the_slab": ["Si 0.00 0.00 0.00", "Si 2.57 -2.72 0.12", "Ni 0.97 -1.66 -1.45", "Ni 0.86 -4.14 0.01", "Ni 0.88 2.18 -0.11", "Ni 3.39 1.44 0.01", "Ni -1.70 1.44 -0.01", "Si 1.91 0.55 -1.42", "Ni -1.58 -1.07 -1.34", "Ni 3.51 -1.07 -1.37", "Si -0.63 -3.29 -1.44"]}, "run_times": ["the RPA on PBEsol's orbitals, in the DFT code, 2 runs (80 to 83 atoms): 190 to 194 s each on one H200.", "the RPA on PBEsol's orbitals, for the free adsorbate, in the DFT code (3 atoms): 14 s on one H200."]}